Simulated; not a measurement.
{"formula": "In3VO7", "space_group": "Cmcm", "property": "vacancy", "of": {"defect": "In vacancy", "charge": 0}, "method": {"name": "r²SCAN supercell, relaxed in a fixed cell", "program": "dft", "known_error": "In 25 pure metals the vacancy's energy was 0.3 eV from the measured one on average and up to 1.1 eV off, and five vacancies other than O's in compounds with a gap were 0.2 to 1.1 eV too low; no alloy or metallic compound was checked, and of magnetic compounds only two oxides, whose O vacancies were 0.3 and 0.9 eV too high."}, "notes": ["Only the neutral defect was calculated, though in a crystal with a gap a charged one may cost less.", "An element's sites are numbered in the order in which the structure lists them.", "The remaining notes are on the crystal's structure and ground state.", "The gap in r²SCAN is typically 20 to 30% too narrow, by our tests."], "values": {"formation_energy_with_its_atom_put_in_its_element_eV": null, "element_as": null, "change_of_net_moment_muB": null}, "structure": {"cell": {"a": 10.263, "b": 7.384, "c": 6.953}, "sites": [["In", "4c", 0, 0.4403, 0.25], ["In", "8d", 0.25, 0.25, 0], ["V", "4c", 0, 0.9779, 0.25], ["O", "4a", 0, 0, 0], ["O", "8e", 0.3652, 0, 0], ["O", "8g", 0.1268, 0.1952, 0.25], ["O", "8g", 0.1326, 0.8257, 0.25]], "relaxed_in": "r²SCAN", "starting_structure": "a calculated one from the Alexandria database"}, "ground_state": {"method": "r²SCAN", "program": "dft", "energy_above_hull_meV_per_atom": 66, "magnetic_order": "none"}, "notes_on_the_results": {"notes": ["Its energy isn't settled. Of the 45 atoms over 5.1 Å away, it moves 8 by more than the 0.5 Å that is allowed. The largest such move is O's 1.00 Å, so the supercell may be too small for it, or the crystal unstable. The crystal itself has a lower form, into which the defect lets it relax. With the atom put back, the supercell of 88 atoms relaxes to 6 meV per atom under the crystal, or 0.56 eV in all. There O has moved furthest, by 0.54 Å, and to within 0.1 Å the space group is P2_1. In a supercell of 88 atoms that repeats every 10.1 Å, the calculation gave 6.34 eV for the vacancy on In2, against tetragonal In (space group I4/mmm). The vacancy is set against the supercell relaxed without it, which lies 0.56 eV under the undistorted crystal. The cell's net moment changed by 1.00 μB. A lone vacancy's energy in this crystal may be very different, so nothing here counts as a value. A learned potential (PET-OMat) gave DFT its first guess. 13 further starting structures for DFT had a new bond between two of the vacancy's anions, or one anion moved into the empty site. One of the second kind gave the lowest form. Its lead over the other forms may include the crystal's own gain."]}, "run_times": {"this_property": ["The learned potential PET-OMat, relaxations of a supercell with a vacancy (87 atoms, 2 defect positions): 2.8 min on 16 vCPUs (Intel Xeon).", "r²SCAN relaxation in a fixed cell, 35 runs (8 k-points): from 33 s (87 atoms, 8 steps) to 2.9 min (87 atoms, spin-polarised, 11 steps) on 16 vCPUs (AMD EPYC), summing to 60 min.", "r²SCAN single point, 41 runs: from 32 s (87 atoms, 8 k-points, spin-polarised) to 2.6 min (87 atoms, 3×3×3 k-mesh, spin-polarised) on 16 vCPUs (AMD EPYC), summing to 37 min.", "r²SCAN single point, 2 runs (22 atoms): 11 s (32 k-points) and 18 s (108 k-points) on 4 vCPUs (AMD EPYC).", "Together these used 26 vCPU-hours.", "Its runs, timed or not, include those on the perfect crystal, but not any shared ones behind its element's energy."]}}